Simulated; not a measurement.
{"formula": "Sc3Ni11Si4", "space_group": "P6_3/mmc", "property": "relaxed structure and formation energy", "method": {"name": "r²SCAN", "program": "dft", "known_error": "On alloys and other crystals with few anions or none in our tests, it missed measured formation enthalpies by 0.05 eV per atom and volumes by 1.5% on average. Its competing phases and elements may have used any of our builds. Put on one zero, their energies agreed within 0.13 meV per atom in nine of ten, but about one magnetic run in fifty ended in another state."}, "notes": ["A learned potential took the relaxation's first steps, and DFT finished it. No distortion of lower symmetry was looked for, except any that an order of spins or orbitals brings, so the crystal may be unstable against one.", "The hull is built from a list of measured and predicted phases of these elements, in the same method. Most of those were relaxed by a learned potential and then loosely by DFT, which in a few left the potential's cell as it was.", "In our tests the cohesive energies of 22 transition metals missed by 0.4 eV per atom on average, and a compound carries its elements' errors in proportion.", "The states at the Fermi level are averaged over about 0.1 eV.", "A label such as Ni1 counts that element's sites, in the structure's order.", "The formation energy is relative to hcp Sc (ferromagnetic in r²SCAN, unlike the real metal; the moments lower that metal by about 40 meV per Sc atom), ferromagnetic fcc Ni and diamond Si.", "Our list of phases has no other structure of this formula, so none was compared."], "structure": {"cell": {"a": 7.88, "c": 8.259}, "sites": [["Sc", "6h", 0.1973, 0.3946, 0.25], ["Ni", "4f", "1/3", "2/3", 0.0018], ["Ni", "6h", 0.5613, 0.1226, 0.25], ["Ni", "12k", 0.1537, 0.3074, 0.593], ["Si", "2b", 0, 0, 0.25], ["Si", "6g", 0.5, 0, 0]], "relaxed_in": "r²SCAN", "before_relaxation": {"source": "a calculated one from the Materials Project", "space_group": "P6_3/mmc", "cell": {"a": 7.932, "c": 8.323}, "sites": [["Sc", "6h", 0.1977, 0.3954, 0.25], ["Ni", "4f", "1/3", "2/3", 0.0033], ["Ni", "6h", 0.5612, 0.1224, 0.25], ["Ni", "12k", 0.1524, 0.3048, 0.5929], ["Si", "2b", 0, 0, 0.25], ["Si", "6g", 0.5, 0, 0]]}}, "values": {"formation_energy_eV_per_atom": -0.594, "energy_above_hull_meV_per_atom": 85, "cohesive_energy_eV_per_atom": 5.15, "band_gap_eV": 0.0, "states_at_fermi_level_per_eV_per_atom": 0.74, "unenhanced_sommerfeld_coefficient_mJ_per_K2_per_mol_of_atoms": 1.74, "density_g_per_cm3": 6.68, "volume_Å3_per_atom": 12.34, "magnetic_order": "none", "dimensions_of_bonding": 3, "is_polar": false, "nearest_neighbours_Å": {"Ni–Si": 2.23, "Sc–Si": 2.69}, "neighbours": {"Sc": "5 Si (1 at 2.69 and 4 at 2.94 Å), 10 Ni (2 at 2.71, 6 at 2.77 and 2 at 2.89 Å) and 2 Sc at 3.21 Å", "Ni1": "3 Si at 2.27 Å, 6 Ni (3 at 2.53 and 3 at 2.57 Å) and 3 Sc at 2.77 Å [icosahedron]", "Ni2": "2 Si at 2.23 Å (136° apart), 8 Ni (2 at 2.49, 4 at 2.50 and 2 at 2.53 Å) and 2 Sc at 2.71 Å [icosahedron]", "Ni3": "3 Si (1 at 2.47 and 2 at 2.49 Å), 6 Ni at 2.50 to 2.60 Å and 3 Sc (2 at 2.77 and 1 at 2.89 Å) [distorted icosahedron]", "Si1": "6 Ni at 2.47 Å and 3 Sc at 2.69 Å", "Si2": "8 Ni (2 at 2.23, 2 at 2.27 and 4 at 2.49 Å) and 4 Sc at 2.94 Å [icosahedron]"}, "shortest_distances_of_other_pairs_Å": {"Si–Si": 3.94}, "lowest_mixture_of_other_formulas": [{"formula": "Sc2Ni9Si3", "space_group": "C2/c", "share_of_atoms": 0.634, "formation_energy_eV_per_atom": -0.633, "structure_is_from": "Alexandria"}, {"formula": "Sc6Ni16Si7", "space_group": "Fm-3m", "share_of_atoms": 0.358, "formation_energy_eV_per_atom": -0.767, "structure_is_from": "the Materials Project"}, {"formula": "ScNi3", "space_group": "R-3m", "share_of_atoms": 0.008, "formation_energy_eV_per_atom": -0.401, "structure_is_by_analogy": true}], "energy_above_that_mixture_meV_per_atom": 85}, "notes_on_the_results": {"notes": ["The relaxed crystal is itself among the listed phases, one from the Materials Project, and the Materials Project or the COD lists a sample in its space group.", "No lower state came from starting with parallel or opposed spins."]}, "run_times": {"relaxation_and_ground_state": ["The learned potential PET-OMat, first guess at the structure, which DFT may not use (36 atoms): 9 s on 4 vCPUs (AMD EPYC).", "r²SCAN single point (36 atoms, 3×3×3 k-mesh, spin-polarised): 39 s on 4 vCPUs (AMD EPYC).", "r²SCAN single point, 14 runs: from 9 s (36 atoms, 5×5×5 k-mesh, light settings) to 2.6 min (72 atoms, 90 k-points, spin-polarised, light settings) on 16 vCPUs (AMD EPYC), summing to 10 min.", "r²SCAN relaxation (36 atoms, 5×5×5 k-mesh, 5 steps): 25 s on 16 vCPUs (AMD EPYC).", "r²SCAN single point with band energies (36 atoms, 5×5×5 k-mesh, bands at 72 k-points): 32 s on 16 vCPUs (AMD EPYC).", "Together these used 3.0 vCPU-hours."]}}